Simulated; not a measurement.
{"material": "amorphous Al₂Sn₂O₇ on GaN", "family": "amorphous insulators on GaN and silicon carbide", "design": {"channel": "GaN", "host": "Al", "guest": "Sn", "share": 0.5, "nitrogen": 0}, "what": "one periodic stack of amorphous Al₂Sn₂O₇ and GaN(0001), with two interfaces", "formula": "Al22Ga120Sn22H18N120O86", "method": "Quenched from the melt with the learned potential PET-MAD, and partly relaxed in r²SCAN with the channel's inner planes held. The barriers use this stack's line-up, HSE06 edges for the channel, and dielectric-dependent PBE0 edges for the vibrating glass. The channel is two mirrored halves, whose backs are capped with hydrogen and face each other across a gap.", "check_against_measurements": {"summary": "Barriers for holes were compared with 18 photoemission values from three groups, mostly of simple oxides on GaN. A change of insulator within one group's values was 0.63 eV off, against 1.03 eV for predicting no change, but among the metal oxides alone it was hardly better than predicting no change. Barriers for electrons failed the same check (1.6 eV off, no better than no change), and oxynitrides, the interface's own dipole and the other properties are unchecked.", "properties": {"barrier for holes": {"bar": "missed, with an error in a change of 0.63 eV, where 0.5 was allowed and predicting no change gives 1.03", "least_change_taken_as_resolved": "0.65 eV"}}, "failed": {"barrier for electrons": "an error in a change of 1.63 eV, against a bar of 0.50 and 1.60 for predicting no change"}}, "known_limit": "Against 12 measured cases on GaN and SiC, ten of this method's conduction edges were within about 0.8 eV, as often high as low. MgO's was about 3 eV too low, and that of an oxide of Al and Ti 1.5 eV too high. So a change in the barrier for electrons between insulators was no better than predicting none.", "caveats": ["By our own rule, a cell is partly crystallised if its cations' strongest Bragg peak is over half a perfect crystal's. Glassy ones have 0.15 to 0.4 of it, and some lie between.", "The hybrid's gaps of these glasses can miss those of real films by about 2 eV either way. Silica's is 9.9 eV against a measured 8.9 (Afanas'ev and Stesmans, 2000), and MgO's barriers on GaN are 2.3 eV for holes and 0.1 for electrons, against a measured 1.2 and 2.8 (Supardan and colleagues, 2019)."], "against_photoemission": "This very pair wasn't compared. In the check's Al₂O₃ on GaN, the insulator's conduction edge over the channel's valence edge is 0.13 eV above the median of 3 series of measurements (whose values span 0.8 eV), and the barrier for holes is within 0.1 eV of the median of 2 series of measurements (whose values span 0.8 eV). In the check's Al₀.₆₄Ti₀.₃₆O₁.₆₈ on GaN, the insulator's conduction edge over the channel's valence edge is 1.55 eV above one group's measured value, and the barrier for holes is 0.66 eV above one group's measured value. This design may miss by another amount.", "quench_ps": 13.8, "partly_crystallised": false, "strongest_bragg_peak_of_the_cations": 0.22, "barriers_ev": {"electrons": 0.036, "holes": 1.149}, "r2scan_gap_at_one_k_point_ev": 1.819, "largest_force_left_ev_angstrom": 0.119, "structure_from_learned_potential": {"lattice_angstrom": [[9.567, 5.524, 0.0], [-9.567, 5.524, 0.0], [0.0, 0.0, 45.909]], "sites_fractional": [["Ga", 0.0038, 0.5052, 0.6115], ["Ga", 0.1615, 0.8358, 0.6102], ["Ga", 0.9973, 0.0047, 0.6115], ["Ga", 0.1619, 0.3315, 0.6128], ["Ga", 0.3295, 0.6638, 0.6145], ["Ga", 0.3408, 0.171, 0.612], ["Ga", 0.4984, 0.5019, 0.61], ["Ga", 0.6635, 0.8395, 0.6105], ["Ga", 0.4931, 0.9985, 0.6101], ["Ga", 0.6717, 0.3406, 0.6085], ["Ga", 0.8335, 0.6742, 0.6118], ["Ga", 0.8323, 0.1723, 0.6089], ["N", 0.1686, 0.6713, 0.5978], ["N", 0.3308, 0.0021, 0.5966], ["N", 0.1705, 0.1688, 0.5987], ["N", 0.3289, 0.4976, 0.5979], ["N", 0.4933, 0.8313, 0.5974], ["N", 0.5023, 0.3372, 0.5964], ["N", 0.6649, 0.6718, 0.5973], ["N", 0.8308, 0.0037, 0.5966], ["N", 0.6614, 0.1668, 0.5966], ["N", 0.8388, 0.5099, 0.5967], ["N", 0.997, 0.8389, 0.5966], ["N", 0.0007, 0.3365, 0.5963], ["Ga", 0.1676, 0.6672, 0.5553], ["Ga", 0.3329, 0.0004, 0.5545], ["Ga", 0.1676, 0.1672, 0.5556], ["Ga", 0.3321, 0.4997, 0.5554], ["Ga", 0.4983, 0.8321, 0.555], ["Ga", 0.4997, 0.3335, 0.5543], ["Ga", 0.6669, 0.6674, 0.5548], ["Ga", 0.8331, 1.0, 0.5544], ["Ga", 0.6656, 0.1661, 0.5542], ["Ga", 0.8352, 0.5024, 0.5545], ["Ga", 0.9994, 0.834, 0.5546], ["Ga", 0.0009, 0.3342, 0.5545], ["N", 0.0, 0.5, 0.5406], ["N", 0.1667, 0.8333, 0.5406], ["N", 0.0, 0.0, 0.5406], ["N", 0.1667, 0.3333, 0.5406], ["N", 0.3333, 0.6667, 0.5406], ["N", 0.3333, 0.1667, 0.5406], ["N", 0.5, 0.5, 0.5406], ["N", 0.6667, 0.8333, 0.5406], ["N", 0.5, 0.0, 0.5406], ["N", 0.6667, 0.3333, 0.5406], ["N", 0.8333, 0.6667, 0.5406], ["N", 0.8333, 0.1667, 0.5406], ["Ga", 0.0, 0.5, 0.498], ["Ga", 0.1667, 0.8333, 0.498], ["Ga", 0.0, 0.0, 0.498], ["Ga", 0.1667, 0.3333, 0.498], ["Ga", 0.3333, 0.6667, 0.498], ["Ga", 0.3333, 0.1667, 0.498], ["Ga", 0.5, 0.5, 0.498], ["Ga", 0.6667, 0.8333, 0.498], ["Ga", 0.5, 0.0, 0.498], ["Ga", 0.6667, 0.3333, 0.498], ["Ga", 0.8333, 0.6667, 0.498], ["Ga", 0.8333, 0.1667, 0.498], ["N", 0.1667, 0.6667, 0.4841], ["N", 0.3333, 1.0, 0.4841], ["N", 0.1667, 0.1667, 0.4841], ["N", 0.3333, 0.5, 0.4841], ["N", 0.5, 0.8333, 0.4841], ["N", 0.5, 0.3333, 0.4841], ["N", 0.6667, 0.6667, 0.4841], ["N", 0.8333, 1.0, 0.4841], ["N", 0.6667, 0.1667, 0.4841], ["N", 0.8333, 0.5, 0.4841], ["N", 0.0, 0.8333, 0.4841], ["N", 1.0, 0.3333, 0.4841], ["Ga", 0.1667, 0.6667, 0.4414], ["Ga", 0.3333, 1.0, 0.4414], ["Ga", 0.1667, 0.1667, 0.4414], ["Ga", 0.3333, 0.5, 0.4414], ["Ga", 0.5, 0.8333, 0.4414], ["Ga", 0.5, 0.3333, 0.4414], ["Ga", 0.6667, 0.6667, 0.4414], ["Ga", 0.8333, 1.0, 0.4414], ["Ga", 0.6667, 0.1667, 0.4414], ["Ga", 0.8333, 0.5, 0.4414], ["Ga", 0.0, 0.8333, 0.4414], ["Ga", 1.0, 0.3333, 0.4414], ["N", 0.0, 0.5, 0.4275], ["N", 0.1667, 0.8333, 0.4275], ["N", 0.0, 0.0, 0.4275], ["N", 0.1667, 0.3333, 0.4275], ["N", 0.3333, 0.6667, 0.4275], ["N", 0.3333, 0.1667, 0.4275], ["N", 0.5, 0.5, 0.4275], ["N", 0.6667, 0.8333, 0.4275], ["N", 0.5, 0.0, 0.4275], ["N", 0.6667, 0.3333, 0.4275], ["N", 0.8333, 0.6667, 0.4275], ["N", 0.8333, 0.1667, 0.4275], ["Ga", 0.0, 0.5, 0.3849], ["Ga", 0.1667, 0.8333, 0.3849], ["Ga", 0.0, 0.0, 0.3849], ["Ga", 0.1667, 0.3333, 0.3849], ["Ga", 0.3333, 0.6667, 0.3849], ["Ga", 0.3333, 0.1667, 0.3849], ["Ga", 0.5, 0.5, 0.3849], ["Ga", 0.6667, 0.8333, 0.3849], ["Ga", 0.5, 0.0, 0.3849], ["Ga", 0.6667, 0.3333, 0.3849], ["Ga", 0.8333, 0.6667, 0.3849], ["Ga", 0.8333, 0.1667, 0.3849], ["N", 0.1667, 0.6667, 0.3709], ["N", 0.3333, 1.0, 0.3709], ["N", 0.1667, 0.1667, 0.3709], ["N", 0.3333, 0.5, 0.3709], ["N", 0.5, 0.8333, 0.3709], ["N", 0.5, 0.3333, 0.3709], ["N", 0.6667, 0.6667, 0.3709], ["N", 0.8333, 1.0, 0.3709], ["N", 0.6667, 0.1667, 0.3709], ["N", 0.8333, 0.5, 0.3709], ["N", 0.0, 0.8333, 0.3709], ["N", 1.0, 0.3333, 0.3709], ["H", 0.3333, 1.0, 0.3487], ["H", 0.1667, 0.1667, 0.3487], ["H", 0.3333, 0.5, 0.3487], ["H", 0.5, 0.8333, 0.3487], ["H", 0.6667, 0.6667, 0.3487], ["H", 0.6667, 0.1667, 0.3487], ["H", 0.8333, 0.5, 0.3487], ["H", 0.0, 0.8333, 0.3487], ["H", 1.0, 0.3333, 0.3487], ["Ga", 0.9956, 0.4947, 0.9985], ["Ga", 0.1645, 0.8288, 0.0003], ["Ga", 0.9992, 0.9989, 0.9995], ["Ga", 0.161, 0.3266, 0.0015], ["Ga", 0.3364, 0.6611, 0.9982], ["Ga", 0.3289, 0.158, 0.001], ["Ga", 0.4901, 0.4897, 0.0009], ["Ga", 0.6656, 0.8317, 0.9997], ["Ga", 0.4959, 0.9957, 0.0014], ["Ga", 0.6624, 0.3282, 0.0014], ["Ga", 0.831, 0.6613, 0.0011], ["Ga", 0.8322, 0.1685, 0.0006], ["N", 0.1671, 0.6616, 0.0124], ["N", 0.3286, 0.9921, 0.015], ["N", 0.1641, 0.1614, 0.0145], ["N", 0.3272, 0.4942, 0.0147], ["N", 0.4986, 0.8293, 0.0137], ["N", 0.4954, 0.3266, 0.0153], ["N", 0.6615, 0.6604, 0.0129], ["N", 0.8326, 0.9999, 0.0136], ["N", 0.6625, 0.1615, 0.0149], ["N", 0.8303, 0.4953, 0.0142], ["N", 0.998, 0.8314, 0.014], ["N", 0.9979, 0.333, 0.0148], ["Ga", 0.1671, 0.6656, 0.0555], ["Ga", 0.3328, 0.999, 0.057], ["Ga", 0.1665, 0.166, 0.0567], ["Ga", 0.3325, 0.4996, 0.0567], ["Ga", 0.4996, 0.8324, 0.0563], ["Ga", 0.4995, 0.3325, 0.057], ["Ga", 0.6659, 0.6657, 0.0561], ["Ga", 0.8335, 0.0003, 0.0562], ["Ga", 0.6663, 0.166, 0.0569], ["Ga", 0.8334, 0.4993, 0.0565], ["Ga", 0.0003, 0.8338, 0.0564], ["Ga", 0.9997, 0.3338, 0.0567], ["N", 0.0, 0.5, 0.0705], ["N", 0.1667, 0.8333, 0.0705], ["N", 0.0, 0.0, 0.0705], ["N", 0.1667, 0.3333, 0.0705], ["N", 0.3333, 0.6667, 0.0705], ["N", 0.3333, 0.1667, 0.0705], ["N", 0.5, 0.5, 0.0705], ["N", 0.6667, 0.8333, 0.0705], ["N", 0.5, 0.0, 0.0705], ["N", 0.6667, 0.3333, 0.0705], ["N", 0.8333, 0.6667, 0.0705], ["N", 0.8333, 0.1667, 0.0705], ["Ga", 0.0, 0.5, 0.1131], ["Ga", 0.1667, 0.8333, 0.1131], ["Ga", 0.0, 0.0, 0.1131], ["Ga", 0.1667, 0.3333, 0.1131], ["Ga", 0.3333, 0.6667, 0.1131], ["Ga", 0.3333, 0.1667, 0.1131], ["Ga", 0.5, 0.5, 0.1131], ["Ga", 0.6667, 0.8333, 0.1131], ["Ga", 0.5, 0.0, 0.1131], ["Ga", 0.6667, 0.3333, 0.1131], ["Ga", 0.8333, 0.6667, 0.1131], ["Ga", 0.8333, 0.1667, 0.1131], ["N", 0.1667, 0.6667, 0.1271], ["N", 0.3333, 1.0, 0.1271], ["N", 0.1667, 0.1667, 0.1271], ["N", 0.3333, 0.5, 0.1271], ["N", 0.5, 0.8333, 0.1271], ["N", 0.5, 0.3333, 0.1271], ["N", 0.6667, 0.6667, 0.1271], ["N", 0.8333, 1.0, 0.1271], ["N", 0.6667, 0.1667, 0.1271], ["N", 0.8333, 0.5, 0.1271], ["N", 0.0, 0.8333, 0.1271], ["N", 1.0, 0.3333, 0.1271], ["Ga", 0.1667, 0.6667, 0.1697], ["Ga", 0.3333, 1.0, 0.1697], ["Ga", 0.1667, 0.1667, 0.1697], ["Ga", 0.3333, 0.5, 0.1697], ["Ga", 0.5, 0.8333, 0.1697], ["Ga", 0.5, 0.3333, 0.1697], ["Ga", 0.6667, 0.6667, 0.1697], ["Ga", 0.8333, 1.0, 0.1697], ["Ga", 0.6667, 0.1667, 0.1697], ["Ga", 0.8333, 0.5, 0.1697], ["Ga", 0.0, 0.8333, 0.1697], ["Ga", 1.0, 0.3333, 0.1697], ["N", 0.0, 0.5, 0.1837], ["N", 0.1667, 0.8333, 0.1837], ["N", 0.0, 0.0, 0.1837], ["N", 0.1667, 0.3333, 0.1837], ["N", 0.3333, 0.6667, 0.1837], ["N", 0.3333, 0.1667, 0.1837], ["N", 0.5, 0.5, 0.1837], ["N", 0.6667, 0.8333, 0.1837], ["N", 0.5, 0.0, 0.1837], ["N", 0.6667, 0.3333, 0.1837], ["N", 0.8333, 0.6667, 0.1837], ["N", 0.8333, 0.1667, 0.1837], ["Ga", 0.0, 0.5, 0.2263], ["Ga", 0.1667, 0.8333, 0.2263], ["Ga", 0.0, 0.0, 0.2263], ["Ga", 0.1667, 0.3333, 0.2263], ["Ga", 0.3333, 0.6667, 0.2263], ["Ga", 0.3333, 0.1667, 0.2263], ["Ga", 0.5, 0.5, 0.2263], ["Ga", 0.6667, 0.8333, 0.2263], ["Ga", 0.5, 0.0, 0.2263], ["Ga", 0.6667, 0.3333, 0.2263], ["Ga", 0.8333, 0.6667, 0.2263], ["Ga", 0.8333, 0.1667, 0.2263], ["N", 0.1667, 0.6667, 0.2402], ["N", 0.3333, 1.0, 0.2402], ["N", 0.1667, 0.1667, 0.2402], ["N", 0.3333, 0.5, 0.2402], ["N", 0.5, 0.8333, 0.2402], ["N", 0.5, 0.3333, 0.2402], ["N", 0.6667, 0.6667, 0.2402], ["N", 0.8333, 1.0, 0.2402], ["N", 0.6667, 0.1667, 0.2402], ["N", 0.8333, 0.5, 0.2402], ["N", 0.0, 0.8333, 0.2402], ["N", 1.0, 0.3333, 0.2402], ["H", 0.3333, 1.0, 0.2625], ["H", 0.1667, 0.1667, 0.2625], ["H", 0.3333, 0.5, 0.2625], ["H", 0.5, 0.8333, 0.2625], ["H", 0.6667, 0.6667, 0.2625], ["H", 0.6667, 0.1667, 0.2625], ["H", 0.8333, 0.5, 0.2625], ["H", 0.0, 0.8333, 0.2625], ["H", 1.0, 0.3333, 0.2625], ["Al", 0.7237, 0.126, 0.7901], ["O", 0.1578, 0.8682, 0.649], ["Sn", 0.5675, 0.7946, 0.8303], ["O", 0.4968, 0.3917, 0.9115], ["Al", 0.1605, 0.2355, 0.8475], ["O", 0.1336, 0.3058, 0.9618], ["O", 0.7927, 0.1761, 0.8602], ["O", 0.676, 0.2115, 0.6916], ["O", 0.5965, 0.5468, 0.8573], ["O", 0.7917, 0.8881, 0.7541], ["O", 0.4594, 0.5267, 0.7666], ["Al", 0.2318, 0.632, 0.9017], ["O", 0.8368, 0.7201, 0.6509], ["Al", 0.8149, 0.9023, 0.7901], ["O", 0.0221, 0.8026, 0.8524], ["O", 0.0077, 0.4892, 0.651], ["O", 0.6981, 0.5442, 0.7501], ["Sn", 0.9781, 0.632, 0.8747], ["Sn", 0.314, 0.9649, 0.933], ["O", 0.9829, 0.5058, 0.9586], ["O", 0.9948, 0.0034, 0.9586], ["Sn", 0.8886, 0.5987, 0.7333], ["O", 0.9864, 0.9278, 0.7975], ["O", 0.7932, 0.3094, 0.9127], ["Sn", 0.8392, 0.8196, 0.9366], ["O", 0.7813, 0.531, 0.8936], ["Al", 0.4977, 0.3764, 0.8457], ["O", 0.3913, 0.6099, 0.9037], ["O", 0.6485, 0.5292, 0.6964], ["O", 0.327, 0.2787, 0.8614], ["O", 0.8091, 0.8298, 0.6984], ["O", 0.205, 0.0373, 0.6871], ["O", 0.0758, 0.5989, 0.8084], ["O", 0.3248, 0.8323, 0.7546], ["O", 0.0409, 0.7386, 0.7605], ["O", 0.2291, 0.0199, 0.8971], ["O", 0.0371, 0.1103, 0.7066], ["O", 0.1301, 0.307, 0.653], ["O", 0.2019, 0.2297, 0.8103], ["Al", 0.9787, 0.1652, 0.6749], ["O", 0.4695, 0.9795, 0.6513], ["O", 0.2911, 0.3926, 0.7047], ["O", 0.8871, 0.4399, 0.8571], ["O", 0.4758, 0.1546, 0.918], ["Sn", 0.5255, 0.7853, 0.9272], ["O", 0.7359, 0.988, 0.8079], ["O", 0.1595, 0.8188, 0.9593], ["O", 0.2092, 0.6, 0.7136], ["O", 0.0253, 0.7651, 0.7081], ["Sn", 0.308, 0.4473, 0.9343], ["O", 0.0393, 0.0727, 0.8608], ["O", 0.8213, 0.1848, 0.6489], ["Al", 0.7327, 0.3537, 0.8801], ["O", 0.6434, 0.8477, 0.6512], ["O", 0.2546, 0.2554, 0.7589], ["O", 0.9833, 0.7895, 0.9127], ["O", 0.6284, 0.3075, 0.9618], ["Sn", 0.2377, 0.5883, 0.8275], ["O", 0.3849, 0.643, 0.96], ["O", 0.3511, 0.8129, 0.9162], ["Sn", 1.0, 0.8854, 0.6775], ["O", 0.4035, 0.175, 0.6509], ["Sn", 0.6447, 0.0259, 0.6734], ["Al", 0.3094, 0.3888, 0.787], ["Al", 0.0149, 0.4443, 0.7853], ["Al", 0.7667, 0.9379, 0.7213], ["O", 0.83, 0.5965, 0.8064], ["O", 0.8314, 0.2182, 0.9624], ["O", 0.6561, 0.9945, 0.9162], ["Al", 0.4771, 0.2967, 0.9455], ["O", 0.2382, 0.2443, 0.9181], ["O", 0.1859, 0.4578, 0.7891], ["Sn", 0.8148, 0.0474, 0.8851], ["Sn", 0.6538, 0.1558, 0.9385], ["O", 0.3224, 0.6327, 0.6536], ["O", 0.6551, 0.8654, 0.8678], ["O", 0.8162, 0.0736, 0.6957], ["O", 0.4402, 0.4227, 0.9632], ["O", 0.6867, 0.8437, 0.9597], ["O", 0.5088, 0.664, 0.7061], ["O", 0.7105, 0.3733, 0.6481], ["Sn", 0.5519, 0.3444, 0.6736], ["Al", 0.9253, 0.3153, 0.8419], ["O", 0.5636, 0.2818, 0.8653], ["O", 0.9542, 0.1973, 0.9158], ["Sn", 0.6449, 0.556, 0.7915], ["Al", 0.0052, 0.6722, 0.9415], ["Al", 0.6295, 0.5509, 0.8938], ["O", 0.1425, 0.4602, 0.9191], ["O", 0.4914, 0.9933, 0.9608], ["Al", 0.0484, 0.9386, 0.8824], ["O", 0.8434, 0.4537, 0.7026], ["O", 0.6568, 0.6942, 0.916], ["Al", 0.9617, 0.3535, 0.9336], ["O", 0.8798, 0.2922, 0.8042], ["O", 0.6856, 0.7413, 0.8058], ["Sn", 0.3914, 0.7693, 0.7178], ["O", 0.2338, 0.9347, 0.8015], ["O", 0.5874, 0.9189, 0.7128], ["O", 0.7825, 0.138, 0.7535], ["O", 0.413, 0.5866, 0.8302], ["Sn", 0.4887, 0.4901, 0.7254], ["O", 0.207, 0.0166, 0.7442], ["O", 0.331, 0.1348, 0.9612], ["O", 0.1029, 0.3622, 0.846], ["Sn", 0.2324, 0.185, 0.7164], ["Al", 0.1854, 0.8518, 0.7329], ["Sn", 0.0232, 0.7582, 0.805], ["Al", 0.8502, 0.3636, 0.6683], ["Sn", 0.1845, 0.4795, 0.6792], ["O", 0.0703, 0.6289, 0.9108], ["Al", 0.3884, 0.9217, 0.7893], ["O", 0.9123, 0.9565, 0.9038], ["O", 0.5474, 0.0741, 0.7903], ["O", 0.4809, 0.3841, 0.8072], ["Sn", 0.8314, 0.2804, 0.7245], ["Sn", 0.6541, 0.6889, 0.6726], ["O", 0.8608, 0.677, 0.961], ["Al", 0.0688, 0.1588, 0.9354], ["O", 0.5236, 0.4998, 0.6498], ["O", 0.9772, 0.0226, 0.6512], ["O", 0.9804, 0.3262, 0.6931], ["O", 0.4508, 0.2865, 0.7129], ["Al", 0.3145, 0.9833, 0.6692], ["O", 0.3958, 0.8028, 0.815], ["O", 0.9279, 0.4465, 0.7536], ["O", 0.1855, 0.6447, 0.8646], ["Al", 0.367, 0.2149, 0.8936], ["O", 0.3144, 0.8908, 0.7017], ["Sn", 0.1812, 0.0749, 0.7839]]}, "structure_after_r2scan": {"lattice_angstrom": [[9.567, 5.524, 0.0], [-9.567, 5.524, 0.0], [0.0, 0.0, 45.909]], "sites_fractional": [["Ga", 0.006, 0.5051, 0.6116], ["Ga", 0.1651, 0.8363, 0.61], ["Ga", 0.0005, 0.0056, 0.6117], ["Ga", 0.165, 0.3322, 0.6126], ["Ga", 0.3321, 0.6643, 0.6142], ["Ga", 0.3428, 0.1714, 0.6118], ["Ga", 0.5012, 0.5029, 0.61], ["Ga", 0.6661, 0.8395, 0.6105], ["Ga", 0.4969, 1.0, 0.6102], ["Ga", 0.674, 0.3405, 0.6086], ["Ga", 0.8363, 0.6741, 0.6112], ["Ga", 0.8352, 0.1734, 0.6086], ["N", 0.1709, 0.6715, 0.5978], ["N", 0.334, 0.003, 0.5967], ["N", 0.1728, 0.1695, 0.5986], ["N", 0.3317, 0.4984, 0.5979], ["N", 0.4962, 0.8324, 0.5976], ["N", 0.5048, 0.3379, 0.5966], ["N", 0.6677, 0.6725, 0.5973], ["N", 0.834, 0.0044, 0.5969], ["N", 0.664, 0.1678, 0.5964], ["N", 0.8407, 0.5095, 0.5968], ["N", 0.0003, 0.8398, 0.5967], ["N", 0.0039, 0.3372, 0.5963], ["Ga", 0.1677, 0.6671, 0.5552], ["Ga", 0.3334, 0.0006, 0.5545], ["Ga", 0.1678, 0.1674, 0.5554], ["Ga", 0.3324, 0.4997, 0.5553], ["Ga", 0.4986, 0.8323, 0.555], ["Ga", 0.5001, 0.3336, 0.5543], ["Ga", 0.6671, 0.6676, 0.5547], ["Ga", 0.8336, 0.0002, 0.5545], ["Ga", 0.6658, 0.1663, 0.5541], ["Ga", 0.8354, 0.5022, 0.5545], ["Ga", 0.9999, 0.8343, 0.5546], ["Ga", 0.0014, 0.3344, 0.5544], ["N", 0.0, 0.5, 0.5406], ["N", 0.1667, 0.8333, 0.5406], ["N", 0.0, 0.0, 0.5406], ["N", 0.1667, 0.3333, 0.5406], ["N", 0.3333, 0.6667, 0.5406], ["N", 0.3333, 0.1667, 0.5406], ["N", 0.5, 0.5, 0.5406], ["N", 0.6667, 0.8333, 0.5406], ["N", 0.5, 0.0, 0.5406], ["N", 0.6667, 0.3333, 0.5406], ["N", 0.8333, 0.6667, 0.5406], ["N", 0.8333, 0.1667, 0.5406], ["Ga", 0.0, 0.5, 0.498], ["Ga", 0.1667, 0.8333, 0.498], ["Ga", 0.0, 0.0, 0.498], ["Ga", 0.1667, 0.3333, 0.498], ["Ga", 0.3333, 0.6667, 0.498], ["Ga", 0.3333, 0.1667, 0.498], ["Ga", 0.5, 0.5, 0.498], ["Ga", 0.6667, 0.8333, 0.498], ["Ga", 0.5, 0.0, 0.498], ["Ga", 0.6667, 0.3333, 0.498], ["Ga", 0.8333, 0.6667, 0.498], ["Ga", 0.8333, 0.1667, 0.498], ["N", 0.1667, 0.6667, 0.4841], ["N", 0.3333, 1.0, 0.4841], ["N", 0.1667, 0.1667, 0.4841], ["N", 0.3333, 0.5, 0.4841], ["N", 0.5, 0.8333, 0.4841], ["N", 0.5, 0.3333, 0.4841], ["N", 0.6667, 0.6667, 0.4841], ["N", 0.8333, 1.0, 0.4841], ["N", 0.6667, 0.1667, 0.4841], ["N", 0.8333, 0.5, 0.4841], ["N", 0.0, 0.8333, 0.4841], ["N", 1.0, 0.3333, 0.4841], ["Ga", 0.1667, 0.6667, 0.4414], ["Ga", 0.3333, 1.0, 0.4414], ["Ga", 0.1667, 0.1667, 0.4414], ["Ga", 0.3333, 0.5, 0.4414], ["Ga", 0.5, 0.8333, 0.4414], ["Ga", 0.5, 0.3333, 0.4414], ["Ga", 0.6667, 0.6667, 0.4414], ["Ga", 0.8333, 1.0, 0.4414], ["Ga", 0.6667, 0.1667, 0.4414], ["Ga", 0.8333, 0.5, 0.4414], ["Ga", 0.0, 0.8333, 0.4414], ["Ga", 1.0, 0.3333, 0.4414], ["N", 0.0, 0.5, 0.4275], ["N", 0.1667, 0.8333, 0.4275], ["N", 0.0, 0.0, 0.4275], ["N", 0.1667, 0.3333, 0.4275], ["N", 0.3333, 0.6667, 0.4275], ["N", 0.3333, 0.1667, 0.4275], ["N", 0.5, 0.5, 0.4275], ["N", 0.6667, 0.8333, 0.4275], ["N", 0.5, 0.0, 0.4275], ["N", 0.6667, 0.3333, 0.4275], ["N", 0.8333, 0.6667, 0.4275], ["N", 0.8333, 0.1667, 0.4275], ["Ga", 0.0, 0.5, 0.3849], ["Ga", 0.1667, 0.8333, 0.3849], ["Ga", 0.0, 0.0, 0.3849], ["Ga", 0.1667, 0.3333, 0.3849], ["Ga", 0.3333, 0.6667, 0.3849], ["Ga", 0.3333, 0.1667, 0.3849], ["Ga", 0.5, 0.5, 0.3849], ["Ga", 0.6667, 0.8333, 0.3849], ["Ga", 0.5, 0.0, 0.3849], ["Ga", 0.6667, 0.3333, 0.3849], ["Ga", 0.8333, 0.6667, 0.3849], ["Ga", 0.8333, 0.1667, 0.3849], ["N", 0.1667, 0.6667, 0.3709], ["N", 0.3333, 1.0, 0.3709], ["N", 0.1667, 0.1667, 0.3709], ["N", 0.3333, 0.5, 0.3709], ["N", 0.5, 0.8333, 0.3709], ["N", 0.5, 0.3333, 0.3709], ["N", 0.6667, 0.6667, 0.3709], ["N", 0.8333, 1.0, 0.3709], ["N", 0.6667, 0.1667, 0.3709], ["N", 0.8333, 0.5, 0.3709], ["N", 0.0, 0.8333, 0.3709], ["N", 1.0, 0.3333, 0.3709], ["H", 0.3333, 1.0, 0.3487], ["H", 0.1667, 0.1667, 0.3487], ["H", 0.3333, 0.5, 0.3487], ["H", 0.5, 0.8333, 0.3487], ["H", 0.6667, 0.6667, 0.3487], ["H", 0.6667, 0.1667, 0.3487], ["H", 0.8333, 0.5, 0.3487], ["H", 0.0, 0.8333, 0.3487], ["H", 1.0, 0.3333, 0.3487], ["Ga", 0.9972, 0.4962, 0.9984], ["Ga", 0.1661, 0.8302, 0.0002], ["Ga", 0.0007, 0.9999, 1.0], ["Ga", 0.1619, 0.3269, 0.0015], ["Ga", 0.3381, 0.6622, 0.9984], ["Ga", 0.331, 0.1596, 0.0007], ["Ga", 0.4921, 0.491, 0.0006], ["Ga", 0.6672, 0.8327, 0.9997], ["Ga", 0.4982, 0.9971, 0.0013], ["Ga", 0.6645, 0.3295, 0.0013], ["Ga", 0.8331, 0.6626, 0.0009], ["Ga", 0.8335, 0.1697, 0.0005], ["N", 0.1687, 0.6629, 0.0123], ["N", 0.3308, 0.9937, 0.0147], ["N", 0.1663, 0.1625, 0.0145], ["N", 0.3289, 0.4947, 0.0145], ["N", 0.5004, 0.8305, 0.0137], ["N", 0.4973, 0.328, 0.015], ["N", 0.6634, 0.6617, 0.0127], ["N", 0.8337, 0.001, 0.0135], ["N", 0.6643, 0.163, 0.0148], ["N", 0.8321, 0.4966, 0.0141], ["N", 0.9998, 0.8324, 0.014], ["N", 0.9993, 0.3341, 0.0146], ["Ga", 0.1672, 0.6657, 0.0556], ["Ga", 0.3329, 0.9992, 0.0569], ["Ga", 0.1667, 0.1661, 0.0567], ["Ga", 0.3326, 0.4996, 0.0566], ["Ga", 0.4998, 0.8327, 0.0563], ["Ga", 0.4996, 0.3326, 0.0569], ["Ga", 0.6661, 0.6659, 0.0561], ["Ga", 0.8336, 0.0005, 0.0562], ["Ga", 0.6664, 0.1662, 0.0569], ["Ga", 0.8335, 0.4994, 0.0565], ["Ga", 0.0005, 0.8338, 0.0565], ["Ga", 0.9999, 0.3341, 0.0567], ["N", 0.0, 0.5, 0.0705], ["N", 0.1667, 0.8333, 0.0705], ["N", 0.0, 0.0, 0.0705], ["N", 0.1667, 0.3333, 0.0705], ["N", 0.3333, 0.6667, 0.0705], ["N", 0.3333, 0.1667, 0.0705], ["N", 0.5, 0.5, 0.0705], ["N", 0.6667, 0.8333, 0.0705], ["N", 0.5, 0.0, 0.0705], ["N", 0.6667, 0.3333, 0.0705], ["N", 0.8333, 0.6667, 0.0705], ["N", 0.8333, 0.1667, 0.0705], ["Ga", 0.0, 0.5, 0.1131], ["Ga", 0.1667, 0.8333, 0.1131], ["Ga", 0.0, 0.0, 0.1131], ["Ga", 0.1667, 0.3333, 0.1131], ["Ga", 0.3333, 0.6667, 0.1131], ["Ga", 0.3333, 0.1667, 0.1131], ["Ga", 0.5, 0.5, 0.1131], ["Ga", 0.6667, 0.8333, 0.1131], ["Ga", 0.5, 0.0, 0.1131], ["Ga", 0.6667, 0.3333, 0.1131], ["Ga", 0.8333, 0.6667, 0.1131], ["Ga", 0.8333, 0.1667, 0.1131], ["N", 0.1667, 0.6667, 0.1271], ["N", 0.3333, 1.0, 0.1271], ["N", 0.1667, 0.1667, 0.1271], ["N", 0.3333, 0.5, 0.1271], ["N", 0.5, 0.8333, 0.1271], ["N", 0.5, 0.3333, 0.1271], ["N", 0.6667, 0.6667, 0.1271], ["N", 0.8333, 1.0, 0.1271], ["N", 0.6667, 0.1667, 0.1271], ["N", 0.8333, 0.5, 0.1271], ["N", 0.0, 0.8333, 0.1271], ["N", 1.0, 0.3333, 0.1271], ["Ga", 0.1667, 0.6667, 0.1697], ["Ga", 0.3333, 1.0, 0.1697], ["Ga", 0.1667, 0.1667, 0.1697], ["Ga", 0.3333, 0.5, 0.1697], ["Ga", 0.5, 0.8333, 0.1697], ["Ga", 0.5, 0.3333, 0.1697], ["Ga", 0.6667, 0.6667, 0.1697], ["Ga", 0.8333, 1.0, 0.1697], ["Ga", 0.6667, 0.1667, 0.1697], ["Ga", 0.8333, 0.5, 0.1697], ["Ga", 0.0, 0.8333, 0.1697], ["Ga", 1.0, 0.3333, 0.1697], ["N", 0.0, 0.5, 0.1837], ["N", 0.1667, 0.8333, 0.1837], ["N", 0.0, 0.0, 0.1837], ["N", 0.1667, 0.3333, 0.1837], ["N", 0.3333, 0.6667, 0.1837], ["N", 0.3333, 0.1667, 0.1837], ["N", 0.5, 0.5, 0.1837], ["N", 0.6667, 0.8333, 0.1837], ["N", 0.5, 0.0, 0.1837], ["N", 0.6667, 0.3333, 0.1837], ["N", 0.8333, 0.6667, 0.1837], ["N", 0.8333, 0.1667, 0.1837], ["Ga", 0.0, 0.5, 0.2263], ["Ga", 0.1667, 0.8333, 0.2263], ["Ga", 0.0, 0.0, 0.2263], ["Ga", 0.1667, 0.3333, 0.2263], ["Ga", 0.3333, 0.6667, 0.2263], ["Ga", 0.3333, 0.1667, 0.2263], ["Ga", 0.5, 0.5, 0.2263], ["Ga", 0.6667, 0.8333, 0.2263], ["Ga", 0.5, 0.0, 0.2263], ["Ga", 0.6667, 0.3333, 0.2263], ["Ga", 0.8333, 0.6667, 0.2263], ["Ga", 0.8333, 0.1667, 0.2263], ["N", 0.1667, 0.6667, 0.2402], ["N", 0.3333, 1.0, 0.2402], ["N", 0.1667, 0.1667, 0.2402], ["N", 0.3333, 0.5, 0.2402], ["N", 0.5, 0.8333, 0.2402], ["N", 0.5, 0.3333, 0.2402], ["N", 0.6667, 0.6667, 0.2402], ["N", 0.8333, 1.0, 0.2402], ["N", 0.6667, 0.1667, 0.2402], ["N", 0.8333, 0.5, 0.2402], ["N", 0.0, 0.8333, 0.2402], ["N", 1.0, 0.3333, 0.2402], ["H", 0.3333, 1.0, 0.2625], ["H", 0.1667, 0.1667, 0.2625], ["H", 0.3333, 0.5, 0.2625], ["H", 0.5, 0.8333, 0.2625], ["H", 0.6667, 0.6667, 0.2625], ["H", 0.6667, 0.1667, 0.2625], ["H", 0.8333, 0.5, 0.2625], ["H", 0.0, 0.8333, 0.2625], ["H", 1.0, 0.3333, 0.2625], ["Al", 0.7414, 0.1332, 0.7895], ["O", 0.1658, 0.8686, 0.6491], ["Sn", 0.5852, 0.8049, 0.8297], ["O", 0.5011, 0.3888, 0.9107], ["Al", 0.1707, 0.2352, 0.8473], ["O", 0.1368, 0.306, 0.9618], ["O", 0.8052, 0.1867, 0.8605], ["O", 0.6911, 0.2138, 0.6925], ["O", 0.6026, 0.5411, 0.8568], ["O", 0.8037, 0.89, 0.7537], ["O", 0.4736, 0.5318, 0.7667], ["Al", 0.2389, 0.6367, 0.9015], ["O", 0.8429, 0.7188, 0.6506], ["Al", 0.8295, 0.9067, 0.7896], ["O", 0.033, 0.8075, 0.8521], ["O", 0.0094, 0.4884, 0.6509], ["O", 0.7122, 0.5463, 0.7506], ["Sn", 0.9853, 0.6368, 0.8745], ["Sn", 0.3205, 0.9666, 0.9332], ["O", 0.9855, 0.5085, 0.9583], ["O", 0.9966, 0.0044, 0.9593], ["Sn", 0.9023, 0.6015, 0.7338], ["O", 0.0005, 0.9318, 0.7969], ["O", 0.7994, 0.3123, 0.9125], ["Sn", 0.8425, 0.8213, 0.9365], ["O", 0.7889, 0.5288, 0.8924], ["Al", 0.5104, 0.3699, 0.8453], ["O", 0.3962, 0.6112, 0.9041], ["O", 0.6556, 0.5312, 0.6966], ["O", 0.3372, 0.2711, 0.861], ["O", 0.8236, 0.8315, 0.6984], ["O", 0.2093, 0.036, 0.6876], ["O", 0.0939, 0.6067, 0.8078], ["O", 0.3387, 0.8373, 0.7545], ["O", 0.0548, 0.7431, 0.7605], ["O", 0.2293, 0.0194, 0.8984], ["O", 0.0502, 0.123, 0.7089], ["O", 0.1383, 0.3092, 0.6531], ["O", 0.2126, 0.2306, 0.8103], ["Al", 0.9946, 0.1674, 0.6758], ["O", 0.4789, 0.9862, 0.6515], ["O", 0.3039, 0.396, 0.7041], ["O", 0.9085, 0.448, 0.8568], ["O", 0.4793, 0.1548, 0.9173], ["Sn", 0.5306, 0.7864, 0.9273], ["O", 0.7519, 0.9943, 0.8073], ["O", 0.1629, 0.8221, 0.9591], ["O", 0.2229, 0.6052, 0.7137], ["O", 0.038, 0.7646, 0.708], ["Sn", 0.3085, 0.4494, 0.9348], ["O", 0.0446, 0.0738, 0.8609], ["O", 0.8236, 0.1881, 0.6483], ["Al", 0.7494, 0.3527, 0.878], ["O", 0.6509, 0.8491, 0.6513], ["O", 0.2726, 0.2606, 0.7591], ["O", 0.9811, 0.7882, 0.9115], ["O", 0.6341, 0.3098, 0.9615], ["Sn", 0.2565, 0.6001, 0.8274], ["O", 0.3876, 0.6457, 0.9601], ["O", 0.3596, 0.8168, 0.9161], ["Sn", 0.009, 0.8787, 0.6765], ["O", 0.4046, 0.1769, 0.6511], ["Sn", 0.6555, 0.0299, 0.6733], ["Al", 0.3255, 0.3922, 0.7875], ["Al", 0.0343, 0.4506, 0.7853], ["Al", 0.785, 0.9441, 0.7209], ["O", 0.8442, 0.6009, 0.8064], ["O", 0.8337, 0.2188, 0.9621], ["O", 0.6611, 0.9962, 0.9154], ["Al", 0.4847, 0.3013, 0.9453], ["O", 0.2376, 0.2469, 0.9178], ["O", 0.2042, 0.4637, 0.7898], ["Sn", 0.8255, 0.0551, 0.8852], ["Sn", 0.6581, 0.1581, 0.9378], ["O", 0.3271, 0.6347, 0.6534], ["O", 0.6789, 0.8739, 0.8668], ["O", 0.8288, 0.0725, 0.6941], ["O", 0.4468, 0.428, 0.9624], ["O", 0.688, 0.8426, 0.9595], ["O", 0.5197, 0.6677, 0.7064], ["O", 0.7112, 0.3709, 0.6484], ["Sn", 0.5535, 0.3492, 0.673], ["Al", 0.943, 0.3213, 0.8418], ["O", 0.5904, 0.2833, 0.8607], ["O", 0.9597, 0.2045, 0.9157], ["Sn", 0.6578, 0.5594, 0.792], ["Al", 0.0092, 0.6748, 0.9412], ["Al", 0.6365, 0.5484, 0.8932], ["O", 0.1464, 0.4657, 0.9194], ["O", 0.4965, 0.9961, 0.9606], ["Al", 0.052, 0.9398, 0.8828], ["O", 0.8524, 0.4565, 0.7031], ["O", 0.664, 0.6954, 0.9149], ["Al", 0.9653, 0.3572, 0.9336], ["O", 0.8979, 0.2983, 0.804], ["O", 0.7001, 0.7466, 0.8055], ["Sn", 0.4051, 0.7751, 0.7178], ["O", 0.2494, 0.9406, 0.8011], ["O", 0.6014, 0.9235, 0.7126], ["O", 0.8039, 0.1445, 0.7533], ["O", 0.4313, 0.5996, 0.8311], ["Sn", 0.4977, 0.4924, 0.7256], ["O", 0.2186, 0.0194, 0.7443], ["O", 0.3375, 0.1393, 0.9608], ["O", 0.1179, 0.3641, 0.8464], ["Sn", 0.244, 0.1871, 0.7167], ["Al", 0.1982, 0.8555, 0.7328], ["Sn", 0.0373, 0.7625, 0.8048], ["Al", 0.8527, 0.3615, 0.6683], ["Sn", 0.1934, 0.4825, 0.6794], ["O", 0.0816, 0.64, 0.9105], ["Al", 0.4054, 0.9305, 0.7888], ["O", 0.9269, 0.9711, 0.9058], ["O", 0.5654, 0.082, 0.7889], ["O", 0.4895, 0.387, 0.807], ["Sn", 0.8463, 0.287, 0.7248], ["Sn", 0.6639, 0.6928, 0.673], ["O", 0.8654, 0.6798, 0.9609], ["Al", 0.067, 0.1561, 0.9351], ["O", 0.5297, 0.5036, 0.6497], ["O", 0.99, 0.0243, 0.6518], ["O", 0.9913, 0.3288, 0.6932], ["O", 0.4606, 0.2875, 0.7128], ["Al", 0.3229, 0.987, 0.6693], ["O", 0.4141, 0.8134, 0.8146], ["O", 0.9469, 0.4527, 0.7536], ["O", 0.1996, 0.6522, 0.8643], ["Al", 0.3581, 0.2122, 0.8954], ["O", 0.3268, 0.8954, 0.7017], ["Sn", 0.1956, 0.079, 0.7839]]}, "definitions": "The barrier for holes is the channel's valence edge less the insulator's, and that for electrons is the insulator's conduction edge less the channel's. By our own rule, the glass's valence edge passes over one filled level for every 20 anions, which in oxides usually puts it 0.2 to 0.7 eV under the highest, and with nitrogen can put it further. Its conduction edge passes over up to as many empty levels that are spread over fewer than ten atoms.", "run_times": ["r²SCAN and HSE06 on the channel's crystal (4 atoms): 11 s on 16 vCPUs (Intel Xeon).", "melt, quench and vibrations of the glass with PET-MAD, 6 runs (121 atoms): 2,527 to 3,013 s each on 4 vCPUs (AMD EPYC).", "r²SCAN relaxation of the glass in the DFT code, 6 runs (121 atoms): 102 to 208 s each on 16 vCPUs (AMD EPYC, Intel Xeon).", "levels of the glass in the DFT code, once with HSE06 and twice with dielectric-dependent PBE0, 6 runs (121 atoms): 276 to 430 s each on 16 vCPUs (AMD EPYC, Intel Xeon).", "melt and quench of the insulator on the channel with PET-MAD, 10 runs (298 atoms): 1,050 to 1,545 s each on 16 vCPUs (AMD EPYC).", "r²SCAN relaxation of the stack in the DFT code, 10 runs (388 atoms): 325 to 689 s each on 16 vCPUs (AMD EPYC, Intel Xeon)."]}